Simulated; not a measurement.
{"formula": "BiCuF6", "space_group": "C2/m", "property": "relaxed structure and formation energy", "method": {"name": "r²SCAN+rVV10", "program": "dft", "known_error": "On layered crystals in our tests, it missed measured formation enthalpies by 0.08 eV per atom and volumes by 1.9% on average; but in 131 F-rich crystals, r²SCAN+rVV10, mostly without a U, made every volume smaller than the measured one, by 6% on average. Its competing phases and elements may have used any of our builds. Put on one zero, their energies agreed within 0.13 meV per atom in nine of ten, but about one magnetic run in fifty ended in another state."}, "notes": ["A learned potential took the relaxation's first steps, and DFT finished it. No distortion of lower symmetry was looked for, except any that an order of spins or orbitals brings, so the crystal may be unstable against one.", "The values with spin–orbit coupling rest on a further run, with no atom moved and the spins started along c. All the others leave it out. In our tests on four compounds of Pb, formation energies lay 0.12 eV per atom below measured enthalpies on average without the coupling, and 0.03 below with it.", "The hull is built from a list of measured and predicted phases of these elements, in the same method. Most of those were relaxed by a learned potential and then loosely by DFT, which in a few left the potential's cell as it was.", "In our tests the cohesive energies of 22 transition metals missed by 0.4 eV per atom on average, and a compound carries its elements' errors in proportion.", "Without spin–orbit coupling, which lowers free atoms of Tl, Pb, Bi and Po, the cohesive energy is too high.", "A label such as F1 counts that element's sites, in the structure's order.", "The formation energy is relative to rhombohedral Bi, fcc Cu and F₂ molecules.", "Its gap is called direct or indirect in the zone of the magnetic cell, which is twice as large as the crystal's primitive cell and folds its bands.", "Without a U, the gap in r²SCAN+rVV10 of a compound with moments on an open d shell can be several times too narrow.", "r²SCAN+rVV10 can choose the wrong magnetic order, or give one to a crystal that really has none."], "values": {"formation_energy_eV_per_atom": -2.104, "energy_above_hull_meV_per_atom": 80, "cohesive_energy_eV_per_atom": 3.6, "band_gap_eV": 1.56, "gap_is_direct": false, "least_direct_gap_eV": 1.64, "density_g_per_cm3": 6.54, "volume_Å3_per_atom": 12.26, "magnetic_order": "antiferromagnetic", "kind_of_order_is_decided_in_this_method": true, "net_moment_μB_per_formula_unit": 0.0, "formation_energy_with_spin_orbit_eV_per_atom": -2.028, "band_gap_with_spin_orbit_eV": 1.51, "dimensions_of_bonding": 2, "is_polar": false, "nearest_neighbours_Å": {"Cu–F": 1.86, "Bi–F": 2.24}, "neighbours": {"Bi": "10 F (2 at 2.24, 4 at 2.37 and 4 at 2.92 Å) [2 more F at 3.12 Å]", "Cu": "6 F (2 at 1.86 and 4 at 1.89 Å) [CuF₆ octahedron, angles 83 to 97°]", "F1": "1 Cu at 1.86 Å and 1 Bi at 2.24 Å (Cu–F–Bi 155°)", "F2": "1 Cu at 1.89 Å and 2 Bi at 2.37 and 2.92 Å"}, "shortest_distances_of_other_pairs_Å": {"Bi–Cu": 3.31}, "lowest_mixture_of_other_formulas": [{"formula": "BiF3", "space_group": "Pnma", "share_of_atoms": 0.5, "formation_energy_eV_per_atom": -2.671, "structure_is_from": "the Materials Project"}, {"formula": "CuF3", "space_group": "R-3c", "share_of_atoms": 0.5, "formation_energy_eV_per_atom": -1.698, "structure_is_from": "our own calculations"}], "energy_above_that_mixture_meV_per_atom": 80}, "structure": {"cell": {"a": 5.541, "b": 7.491, "c": 4.813, "beta": 100.91}, "sites": [["Bi", "2a", 0, 0, 0], ["Cu", "2d", 0, 0.5, 0.5], ["F", "4i", 0.2146, 0, 0.6488], ["F", "8j", 0.1547, 0.333, 0.772]], "relaxed_in": "r²SCAN+rVV10", "before_relaxation": {"source": "a calculated one from the Alexandria database", "space_group": "C2/m", "cell": {"a": 5.443, "b": 8.514, "c": 5.202, "beta": 102.58}, "sites": [["Bi", "2a", 0, 0, 0], ["Cu", "2d", 0, 0.5, 0.5], ["F", "4i", 0.2402, 0, 0.7064], ["F", "8j", 0.1952, 0.3474, 0.7392]]}}, "notes_on_the_results": {"notes": ["Through its 10 F, Bi shares edges with 4 Bi and 2 Cu, and corners with 6 Cu. Through its 6 F, Cu shares edges with 2 Bi, and corners with 6 Bi.", "The strongest bonds, judged by their lengths, form layers, and the shortest contact between those is F–F at 2.57 Å.", "Another structure of this formula, one from OQMD in space group Fm-3m, lies 2 meV per atom above the crystal, which counts as a tie, and its volume is about 40% larger."]}, "run_times": {"relaxation_and_ground_state": ["The learned potential PET-MAD, first guess at the structure, which DFT may not use (8 atoms): 16 s on 4 vCPUs (AMD EPYC).", "r²SCAN+rVV10 single point, 11 runs: from 7 s (8 atoms, 64 k-points, spin-polarised, light settings) to 12 s (8 atoms, 192 k-points, spin-polarised, light settings) on 4 vCPUs, summing to 1.7 min.", "r²SCAN+rVV10 single point, 6 runs (spin-polarised, light settings): from 7 s (16 atoms, 32 k-points) to 9 s (16 atoms, 96 k-points) on 16 vCPUs (AMD EPYC), summing to 47 s.", "r²SCAN+rVV10 relaxation, 3 runs (spin-polarised): from 13 s (8 atoms, 180 k-points, 9 steps) to 19 s (16 atoms, 216 k-points, 5 steps) on 16 vCPUs (AMD EPYC), summing to 46 s.", "r²SCAN+rVV10 single point with band energies, 3 runs (16 atoms, spin-polarised): from 6 s (32 k-points, bands at 13 k-points) to 20 s (216 k-points, bands at 105 k-points) on 16 vCPUs (AMD EPYC), summing to 39 s.", "r²SCAN+rVV10+SOC single point with band energies (16 atoms, 32 k-points, bands at 13 k-points): 15 s on 16 vCPUs (AMD EPYC).", "Together these used 47 vCPU-minutes."]}}